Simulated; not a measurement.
{"formula": "Pd5Te2", "space_group": "C2/c", "property": "electric field gradients and quadrupole couplings", "method": {"name": "r²SCAN", "program": "our DFT code", "known_error": "In our tests on 74 crystals, 83 quadrupole couplings of various elements lay typically 10% from the measured ones, and within 25% four times in five, though small ones can be far off."}, "notes": ["The gradients are for atoms at rest. Vzz is the tensor's principal value of largest size. A coupling is the size of eQVzz/h, for the isotope's tabulated quadrupole moment Q (Stone, IAEA, INDC(NDS)-0833, 2021). A site's number counts its element's sites in the structure's order.", "Spin–orbit coupling is left out, which can move the gradients at and beside Te. In our tests it moved some heavy elements' by next to nothing, and Bi's in Bi₂Se₃ by over half."], "caution": "Some of these results are doubtful; see the notes after them.", "structure": {"cell": {"a": 12.107, "b": 6.794, "c": 6.241, "beta": 100.19}, "sites": [["Pd", "4e", 0, 0.0548, 0.25], ["Pd", "8f", 0.111, 0.278, 0.9494], ["Pd", "8f", 0.2348, 0.0279, 0.7067], ["Te", "8f", 0.1078, 0.3119, 0.5202]], "relaxed_in": "r²SCAN", "starting_structure": "a calculated one from the Alexandria database"}, "values": {"sites": {"Pd1": {"Vzz_1e21_V_per_m2": -4.14, "asymmetry": 0.01, "Vzz_axis": "at 89° to its shortest bond (to Te)", "isotope": "105Pd", "quadrupole_coupling_size_MHz": 66.1, "highest_NQR_line_MHz": 19.8}, "Pd2": {"Vzz_1e21_V_per_m2": -2.26, "asymmetry": 0.7, "Vzz_axis": "at 82° to its shortest bond (to Te)", "isotope": "105Pd", "quadrupole_coupling_size_MHz": 36.0, "highest_NQR_line_MHz": 10.0}, "Pd3": {"Vzz_1e21_V_per_m2": -5.3, "asymmetry": 0.95, "Vzz_axis": "at 71° to its shortest bond (to Te)", "isotope": "105Pd", "quadrupole_coupling_size_MHz": 84.7, "highest_NQR_line_MHz": 22.6}, "Te": {"Vzz_1e21_V_per_m2": 9.11, "asymmetry": 0.89}}}, "ground_state": {"method": "r²SCAN", "program": "our DFT code", "energy_above_hull_meV_per_atom": 72, "magnetic_order": "none"}, "notes_on_the_results": {"notes": ["By Löwdin's projections, Pd1's d orbitals hold 9.39 electrons, and dxy + dx²−y² − (dxz + dyz)/2 − dz² is −0.14, with z along the axis of Vzz; Pd2's d orbitals hold 9.40 electrons, and dxy + dx²−y² − (dxz + dyz)/2 − dz² is −0.02, with z along the axis of Vzz; Pd3's d orbitals hold 9.41 electrons, and dxy + dx²−y² − (dxz + dyz)/2 − dz² is −0.10, with z along the axis of Vzz. These counts move charge from anions to cations, so they compare only between sites with like neighbours, and to about 0.03 electron. A positive imbalance makes Vzz more positive, but uneven p orbitals, which aren't counted, often outweigh it.", "The gradient at Pd1, Pd2 and Pd3 is what is left of large parts that cancel. In our repeats of gradients over 0.3 × 10²¹ V/m² that passed our other checks, our DFT code's and VASP's sizes differed by over a quarter at 3 of 36 sites of Pd and 12 of 55 of Pt.", "At Te, a coarser mesh of k-points may change the gradient by up to a quarter, or by 0.04 × 10²¹ V/m² where it is small.", "Where the asymmetry is near 1, Vzz's sign and axis say little.", "The remaining notes are on the crystal's structure and ground state.", "Another structure of this formula, one from OQMD in space group C2/m, lies 40 meV per atom below the crystal."]}, "run_times": {"this_property": ["Our DFT code, r²SCAN single point with electric field gradients, 2 runs (14 atoms): 22 s (384 k-points) and 30 s (768 k-points) on 16 vCPUs (AMD EPYC).", "Our DFT code, r²SCAN single point (14 atoms, 384 k-points): 29 s on 16 vCPUs (AMD EPYC).", "Together these used 22 vCPU-minutes."]}}